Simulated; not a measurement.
{"formula": "Gd4Mo4O11", "space_group": "Pbam", "property": "band gap and magnetic moments under pressure", "method": {"name": "r²SCAN+U (U = 2.7 eV on Mo), from cells of slightly less and more volume with the shape and atoms relaxed, at 0 K", "program": "dft", "known_error": "In our tests of r²SCAN on nine mostly stiff crystals without moments, the gap's dE/d ln V was on average 1.0 eV from the measured one and its dE/dP 7 meV per GPa, though a soft crystal's error per GPa can be many times that, and those tests say nothing of a magnet's slopes."}, "notes": ["The remaining notes are on the crystal's structure and ground state.", "The gap in r²SCAN+U may be too narrow, but a U on Mo or W can also open a gap in a crystal that is really a metal.", "r²SCAN+U can choose the wrong magnetic order, or give one to a crystal that really has none."], "caution": "Some of these results are doubtful; see the notes after them.", "structure": {"cell": {"a": 10.895, "b": 16.175, "c": 5.854}, "sites": [["Gd", "4g", 0.0821, 0.0975, 0], ["Gd", "4g", 0.179, 0.7755, 0], ["Gd", "4h", 0.1026, 0.2365, 0.5], ["Gd", "4h", 0.1134, 0.9209, 0.5], ["Mo", "4g", 0.0988, 0.4278, 0], ["Mo", "4h", 0.0938, 0.4335, 0.5], ["Mo", "8i", 0.1363, 0.5877, 0.2513], ["O", "4e", 0, 0, 0.2533], ["O", "4g", 0.0463, 0.6578, 0], ["O", "4g", 0.2334, 0.5203, 0], ["O", "4h", 0.0415, 0.6559, 0.5], ["O", "4h", 0.2339, 0.521, 0.5], ["O", "8i", 0.0343, 0.8267, 0.2514], ["O", "8i", 0.1928, 0.3609, 0.259], ["O", "8i", 0.2292, 0.174, 0.2383]], "relaxed_in": "r²SCAN+U (U = 2.7 eV on Mo)", "starting_structure": "a measured one from the Crystallography Open Database"}, "values": {"gap_slope_with_pressure_meV_per_GPa": -6.2, "gap_slope_with_log_volume_eV": 0.81, "least_direct_gap_slope_with_log_volume_eV": null, "log_moment_slope_with_log_volume": 0.38, "hydrostatic_bulk_modulus_GPa": 132}, "ground_state": {"method": "r²SCAN+U", "program": "dft", "energy_above_hull_meV_per_atom": 112, "band_gap_eV": 1.49, "magnetic_order": "antiferromagnetic"}, "notes_on_the_results": {"notes": ["With 2% less and more volume (steps of 0.02 in ln V), and the shape and atoms relaxed, in the same magnetic order, the pressure changes by +2.73 and −2.55 GPa, which is a bulk modulus of 132 GPa. Each 1% of volume changes a by 0.31%, b by 0.34% and c by 0.35%.", "The r²SCAN+U gap changes by −18 meV when squeezed and by +15 meV when stretched, so dE/d ln V is 0.81 eV and dE/dP is −6.2 meV per GPa.", "The least direct gap changes by −19 meV when squeezed and by −5 meV when stretched. Those make no single slope. The squeezed side alone gives a dE/d ln V of 0.97 eV and the stretched side −0.26, and neither counts as a result.", "The integral of the spin density's size, which is 1.98 μB per atom, changes by −0.80% when squeezed and by +0.71% when stretched, so d ln m/d ln V is 0.38.", "A slope of under 1 eV in the volume is within the method's error, so even its sign is unsure.", "The remaining notes are on the crystal's structure and ground state.", "The lowest calculated mixture of competing phases rests on the fitted energy of Mo, with which that metal's compounds are usually off by 0.1 eV for each of its atoms, and seldom by over 0.3. Alloys and other metal-rich compounds of Mo are left out in r²SCAN+U, and one of them might lower the mixture.", "In its magnetic order, a distortion shifts atoms by up to 0.04 Å, which is averaged out in the structure that is given.", "A U works against bonds between atoms of Mo or W, and favours moments in their place: in our tests with r²SCAN, it removed the pairs of MoO₂'s measured structure, and took the real La₂Mo₂O₇ from 9 to 67 meV per atom above the hull. Here such atoms have moments and lie near enough to bond, so those moments, the structure and any gap may be false, and the crystal may seem more stable than it is."]}, "run_times": {"this_property": ["r²SCAN+U relaxation in a fixed cell, 2 runs (76 atoms, 40 k-points, spin-polarised): 13 min (3 steps) and 26 min (7 steps) on 16 vCPUs (AMD EPYC).", "r²SCAN+U relaxation in a fixed cell, 5 runs (76 atoms, 40 k-points, spin-polarised): from 8.8 min (4 steps) to 23 min (7 steps) on 32 vCPUs (AMD EPYC), summing to 80 min.", "r²SCAN+U single point with band energies, 3 runs (76 atoms, 40 k-points, bands at 54 k-points, spin-polarised): 9.0 to 11 min each on 16 vCPUs (AMD EPYC), summing to 30 min.", "Together these used 61 vCPU-hours."]}}